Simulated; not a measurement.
{"formula": "MoSeS", "space_group": "P6_3mc", "property": "point defect", "of": {"defect": "Mn on Mo's site"}, "method": {"name": "HSE06 supercell at one k-point, with the atoms held where r²SCAN+rVV10 left them after a search in PBEsol, and corrected for its size", "program": "VASP 6.6.1, with our DFT code for the band gap and the permittivities, and pydefect 0.10.1 for the correction", "known_error": "Twelve levels of V to Ni in five semiconductors, none an oxide or halide, lay 0.2 eV too near the valence band on average and up to 0.75."}, "notes": ["Charges from +3 to −3 were calculated, in a supercell of 54 atoms whose images lie 9.7 Å apart. There, at one mean-value k-point, away from Γ, VASP relaxed 34 defect structures with PBEsol, and then, with r²SCAN+rVV10, the best at each charge that the defect held. A relaxation stops, often at its first step in the second functional, once it is predicted to gain under 4 meV more in the first or 8 meV in the second, and that gain is counted. One that runs out of steps may have up to 50 meV left. The size correction (after Kumagai and Oba) uses a static permittivity of 6.4 to 15.8 by axis.", "Only the nearest neighbours are listed, so longer bonds may be left out."], "caution": "Some of these results are doubtful; see the notes after them.", "structure": {"cell": {"a": 3.238, "c": 12.733}, "sites": [["Mo", "2b", "1/3", "2/3", 0], ["Se", "2b", "1/3", "2/3", 0.367], ["S", "2b", "1/3", "2/3", 0.6195]], "relaxed_in": "r²SCAN+rVV10", "starting_structure": "a calculated one from the Open Quantum Materials Database"}, "values": {"host_band_gap_eV": 1.36, "stable_charges": null, "transition_levels": [{"charges": "0/-1", "above_valence_band_eV": null, "below_conduction_band_eV": null}, {"charges": "-1/-2", "above_valence_band_eV": null, "below_conduction_band_eV": null}]}, "ground_state": {"method": "r²SCAN+rVV10", "program": "our DFT code", "energy_above_hull_meV_per_atom": 6, "magnetic_order": "none"}, "notes_on_the_results": {"notes": ["VASP then ran HSE06 on four of the defect's structures and on the perfect cell, with the atoms held. Those are the states that were stable in r²SCAN or might become so, and the hybrid hasn't tested any other charge. The valence-band top is the perfect cell's highest level, moved by r²SCAN's step from its k-point to the true top, and the gap of 1.4 eV is HSE06's by our DFT code.", "As the Fermi level rises through the gap, the defect's charge seems to go from 0 to −1, then −2. (0/−1) isn't settled, and came out 0.87 eV above the valence-band top and 0.49 eV below the conduction-band bottom. (−1/−2) isn't settled, and came out 1.34 eV above the valence-band top and 0.02 eV below the conduction-band bottom. No positive state was found to be stable in the gap.", "Counting from the valence-band top, the study from r²SCAN+rVV10's energies, in the same gap, has (+1/0) at 0.06 eV; (0/−1) at 0.87 eV; (−1/−2) at 1.30 eV.", "At a charge of 0, with one unpaired electron and 57% of the atoms' spin on one Mn, it has 3 S at 2.31 Å and 3 Se at 2.43 to 2.45 Å, where Mo had 3 S at 2.41 Å and 3 Se at 2.52 Å. At a charge of −1, with two unpaired electrons and 65% of the atoms' spin on one Mn, it has 3 S at 2.31 Å and 3 Se at 2.45 Å, where Mo had 3 S at 2.41 Å and 3 Se at 2.52 Å. At a charge of −2, with three unpaired electrons and 77% of the atoms' spin on one Mn, it has 3 S at 2.32 Å and 3 Se at 2.46 Å, where Mo had 3 S at 2.41 Å and 3 Se at 2.52 Å.", "Where Mn has a partly filled d or f shell, its levels are less sure, since its structures and spins are r²SCAN's, and a hybrid too can misplace such a shell. At a charge of 0 the host's own atoms have taken moments in the hybrid, which the runs without spin lack. That can make it far too stable, so these levels and energies can't be trusted. That near the conduction-band bottom, and at so high a charge, (−1/−2) may not lie in the gap at all, given the error of the correction for the cell's size.", "The remaining notes are on the crystal's structure and ground state.", "At its size, the gap in r²SCAN+rVV10 is typically 20 to 40% too narrow, by our tests, and can be under half the real one."]}, "run_times": {"this_property": ["Our DFT code, r²SCAN single point, 2 runs (6 atoms): 5 s (98 k-points) and 7 s (432 k-points) on 4 vCPUs (AMD EPYC).", "Our DFT code, r²SCAN single point with band energies, 4 runs (6 atoms): from 6 s (243 k-points, bands at 4 k-points) to 13 s (300 k-points, bands at 124 k-points) on 4 vCPUs (AMD EPYC), summing to 35 s.", "Our DFT code, HSE06 single point with band energies (6 atoms, 243 k-points, bands at 1 k-point): 30 s on 16 vCPUs (AMD EPYC).", "Our DFT code, HSE06 single point (6 atoms, 243 k-points): 23 s on 16 vCPUs (AMD EPYC).", "Our DFT code, r²SCAN DFPT Γ-point phonons, permittivity and Born charges with their ground state (6 atoms, 243 k-points, further k-points of its own for the field's response): 23 s on 16 vCPUs (AMD EPYC).", "pydefect, finite-size charge corrections, 40 runs: 2 to 3 s each on 4 vCPUs, summing to 98 s.", "Its runs, timed or not, include those on the perfect crystal, and the semilocal search for the defect's structures."]}}